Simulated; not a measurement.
{"formula": "Re2P5", "space_group": "P-1", "property": "elastic stiffness", "method": {"name": "r²SCAN, from the stresses under strains of about 1% with the atoms relaxed, at 0 K", "program": "dft", "known_error": "In our tests of r²SCAN on semiconductors and insulators without moments, the bulk modulus was typically 6% from the measured one (167 crystals), and the shear modulus 4%, mostly too high (57)."}, "notes": ["The constants are the independent ones, in Voigt's notation, with x along a and y in the plane of a and b.", "The first three moduli are a polycrystal's, as Hill's means of Reuss's and Voigt's bounds, and they give the sound speeds and the Debye temperature. The hydrostatic bulk modulus is a single crystal's, in the limit of zero pressure. The minimum conductivity is Cahill's estimate of what vibrations alone would carry in the same solid fully disordered, at high temperature, and isn't the crystal's.", "An elastically stable crystal can still have unstable vibrations.", "The values leave out spin–orbit coupling."], "values": {"bulk_modulus_GPa": 175, "shear_modulus_GPa": 125, "young_modulus_GPa": 302, "poisson_ratio": 0.21, "elastically_stable": true, "elastic_constants_GPa": {"C11": 325, "C12": 91.2, "C13": 114, "C22": 379, "C23": 77.8, "C33": 312, "C44": 115, "C55": 143, "C66": 135, "C14": -0.9, "C15": -2.9, "C16": -9.2, "C24": -29.9, "C25": 15.1, "C26": -5.5, "C34": 11.6, "C35": 18.2, "C36": 10.3, "C45": 2.9, "C46": 19.4, "C56": -3.5}, "density_g_per_cm3": 7.98, "hydrostatic_bulk_modulus_GPa": 174, "bulk_modulus_bounds_GPa": [174, 176], "shear_modulus_bounds_GPa": [122, 128], "universal_anisotropy_index": 0.25, "bulk_over_shear_modulus": 1.4, "young_moduli_along_x_y_z_GPa": [271, 336, 261], "linear_compressibilities_along_x_y_z_per_TPa": [1.83, 1.8, 2.1], "longitudinal_sound_speed_km_per_s": 6.54, "transverse_sound_speed_km_per_s": 3.95, "mean_sound_speed_km_per_s": 4.37, "debye_temperature_K": 520, "minimum_lattice_thermal_conductivity_W_per_m_K": 1.3}, "structure": {"cell": {"a": 7.35, "b": 8.251, "c": 8.363, "alpha": 69.77, "beta": 67.88, "gamma": 87.07}, "sites": [["Re", "2i", 0.0566, 0.0879, 0.0976], ["Re", "2i", 0.1786, 0.5204, 0.2502], ["Re", "2i", 0.3037, 0.142, 0.7103], ["Re", "2i", 0.4258, 0.5783, 0.8577], ["P", "2i", 0.0228, 0.7823, 0.168], ["P", "2i", 0.108, 0.4158, 0.0479], ["P", "2i", 0.1364, 0.0403, 0.3679], ["P", "2i", 0.1607, 0.584, 0.5208], ["P", "2i", 0.2703, 0.8441, 0.7401], ["P", "2i", 0.281, 0.2532, 0.4034], ["P", "2i", 0.3188, 0.8354, 0.4648], ["P", "2i", 0.3755, 0.4517, 0.636], ["P", "2i", 0.3986, 0.0858, 0.9533], ["P", "2i", 0.4651, 0.6917, 0.056]], "relaxed_in": "r²SCAN", "starting_structure": "a measured one from the Crystallography Open Database"}, "ground_state": {"method": "r²SCAN", "program": "dft", "energy_above_hull_meV_per_atom": 0, "magnetic_order": "none"}, "notes_on_the_results": {"notes": ["The remaining notes are on the crystal's structure and ground state.", "At its size, the gap in r²SCAN is typically 20 to 40% too narrow, by our tests, and can be under half the real one."]}, "run_times": {"this_property": ["r²SCAN relaxation in a fixed cell for the elastic constants, 12 runs (28 atoms, 140 k-points): from 58 s (5 steps) to 76 s (6 steps) on 16 vCPUs (AMD EPYC), summing to 14 min."]}}